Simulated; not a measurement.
{"formula": "PaOBr", "space_group": "R-3m", "property": "refractive index and optical absorption", "method": {"name": "r²SCAN+rVV10 by independent particles, moved to HSE06's gap, without excitons, local fields, phonons or spin–orbit coupling", "program": "dft", "known_error": "We have no test on magnets, and in our tests on 54 other crystals with direct gaps over 1.2 eV, it missed the refractive index measured below the gap by 3% on average."}, "notes": ["Spin–orbit coupling, which is left out, splits a partly filled f shell, and may change the gap and this spectrum markedly.", "The onsets share the error of HSE06's gap. We have no test on such magnets, and in our tests on four magnetic dioxides of actinides HSE06 missed the measured gap by 0.3 eV on average.", "The remaining notes are on the crystal's structure and ground state.", "Few compounds of Pa have been made, so a missing competing phase is likelier than usual.", "A partly filled 5f shell has several states in r²SCAN, and a calculation can end in one that is up to 0.1 eV per atom above the lowest, with another gap and another ranking of the magnetic orders.", "r²SCAN puts the filled 5f levels of protactinium too high and the empty ones too low, so the real gap may be much wider than r²SCAN's, as it was by 1.5 to 2 eV in our tests of three dioxides.", "r²SCAN+rVV10 can choose the wrong magnetic order, or give one to a crystal that really has none."], "caution": "Some of these results are doubtful; see the notes after them.", "structure": {"cell": {"a": 3.927, "c": 29.987}, "sites": [["Pa", "6c", 0, 0, 0.2119], ["O", "6c", 0, 0, 0.1321], ["Br", "6c", 0, 0, 0.3856]], "relaxed_in": "r²SCAN+rVV10", "starting_structure": "a calculated one from the Alexandria database"}, "values": {"refractive_index_at_long_wavelengths": 3.49, "electronic_permittivity": 12.2, "refractive_index_at_589_nm": 2.78, "refractive_index_at_589_nm_by_polarisation": {"across c": 3.26, "along c": 1.78}, "birefringence_at_long_wavelengths": 0.627, "birefringence_at_589_nm": 2.222, "abbe_number": null, "onset_of_direct_absorption_at_1_per_μm_eV": 1.06, "onset_above_band_gap_eV": 0.0, "onset_of_direct_absorption_at_10_per_μm_eV": 1.09, "direct_absorption_at_589_nm_per_μm": 40, "efficiency_of_an_ideal_solar_cell_0.5_μm_thick_by_direct_absorption_percent": 32.0}, "ground_state": {"method": "r²SCAN+rVV10", "program": "dft", "energy_above_hull_meV_per_atom": 12, "magnetic_order": "antiferromagnetic"}, "notes_on_the_results": {"notes": ["Every transition is moved up by 0.75 eV, which makes the least direct gap 1.06 eV, as in HSE06. That is also its band gap.", "The transition across r²SCAN+rVV10's least direct gap is forbidden or nearly so: its Kane energy 2|p|²/m is under 0.01 eV. No transition at that point up to 3.0 eV higher has a mean Kane energy of 1 eV. But absorption is strong just above that gap, so the transition across the least direct gap doesn't describe the edge.", "The polarisations' onsets lie close together: their spread, from where one reaches 1 per μm to where all do, is 0.07 eV.", "Up to 8 eV, the mean ε₂, smoothed by 0.1 eV, has peaks of 16 at 1.4 eV and 4.2 at 6.2 eV.", "Light of 589 nm lies above the direct gap, so the index there is the real part of a complex one, which we haven't tested and which can change fast with the wavelength. The mean index doesn't rise from 656 nm to 486, where it is 2.60 and 1.90, so it has no Abbe number.", "Sunlight (AM1.5G) offers 45.2 mA/cm² above the band gap of 1.06 eV, of which a film 500 nm thick on a mirror, with no reflection at its front, absorbs 45.2. With only the radiative loss of a perfect absorber with that gap, a film's efficiency would be 32.0%. That is as uncertain as the absorption near the edge.", "The shift exceeds the gap that it corrects, so the strength of the absorption near the edge is uncertain. Where that absorption is strong, the index is uncertain too, even at long wavelengths. In a magnet one shift for all transitions is crude, and those within an ion's own shell, which colour many such crystals, are missing. Its magnetic order, with its orbitals, has less symmetry than the given structure, and so adds to any difference between polarisations. Domains, or warmth, would average that part out. Local fields would lower the index and the absorption most for light polarised perpendicular to its layers. In our tests on four layered semiconductors, that index less the one within the layers was 0.2 to 0.6 too high, so a large birefringence may be half the real one, and a small one many times too small or of the wrong sign. With Pa, spin–orbit coupling could lower the edge by anything from almost nothing to about 1.2 eV, and no value from this spectrum is corrected for that. If p, d or f levels of Pa form a band edge, spin–orbit coupling mixes them, which can brighten a weak or forbidden transition, though not one that parity forbids. r²SCAN+rVV10 misplaces the f levels of Pa, so the transitions from or to them are unreliable.", "The order of its spins splits polarisations that the given structure makes alike, so the spread of the onsets is unsure, and the birefringence may owe something to that order.", "The remaining notes are on the crystal's structure and ground state.", "Learned potentials relaxed some other structures of this formula and put them higher, and DFT didn't calculate them, so one may still be lower.", "The ground state's moments on protactinium are the spins alone, without the orbital moments that spin–orbit coupling brings. The real moments on protactinium, and their order, may be quite different, or they may vanish.", "In its magnetic order, a distortion strains the crystal by up to 0.5% and shifts atoms by up to 0.06 Å, which is averaged out in the structure that is given."]}, "run_times": {"this_property": ["HSE06 single point with band energies, 2 runs (24 atoms, 20 k-points, bands at 5 k-points, spin-polarised): 46 to 84 min each on 32 vCPUs (Intel Xeon).", "PBEsol+U single point, 2 runs (24 atoms, 12 k-points, spin-polarised): 2.6 to 16 min each on 4 vCPUs (Intel Xeon).", "PBEsol+U search for the lowest filling of the orbitals (24 atoms, 12 k-points, spin-polarised, light settings): 9.3 min on 16 vCPUs (Intel Xeon).", "r²SCAN+rVV10 single point with independent-particle optics, 2 runs (24 atoms, 80 k-points, spin-polarised): 2.7 min (1 k-point for the optics, 126 empty bands) and 2.1 h (196 empty bands, k·p interpolation between the k-points) on 16 vCPUs (Intel Xeon).", "Together these used 107 vCPU-hours."]}}